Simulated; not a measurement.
{"formula": "Cr7C3", "space_group": "Pnma", "property": "a calculation that gave no result", "of": "relaxed structure and ground state", "method": {"name": "SCAN", "program": "VASP 6.6.1", "in_general": "The crystal is relaxed with density functional theory in VASP, a plane-wave PAW code, using SCAN, a meta-GGA functional, with spin. DFT starts from a learned potential's guess (PET-MAD or PET-OMat) where that lies near the starting structure, and from the starting structure too where the guess goes far. A few collinear magnetic orders are tried wherever a moment survives, and the relaxation keeps the starting symmetry unless such an order lowers it. All this is at 0 K, for perfectly ordered crystals, without zero-point energy, spin–orbit coupling, a Hubbard U or long-range dispersion forces. VASP gives the energies, forces and stresses, and our own optimiser moves the atoms and the cell, with the stress corrected for the finite cutoff."}, "notes": ["Its times may leave out other runs that it had begun."], "structure": {"relaxed_in": null, "starting_structure": "a measured one from the Crystallography Open Database", "before_relaxation": {"space_group": "Pnma", "cell": {"a": 4.526, "b": 7.01, "c": 12.142}, "sites": [["Cr", "4c", 0.057, 0.25, 0.126], ["Cr", "4c", 0.25, 0.25, 0.706], ["Cr", "4c", 0.261, 0.25, 0.916], ["Cr", "8d", 0.056, 0.064, 0.311], ["Cr", "8d", 0.25, 0.065, 0.521], ["C", "4c", 0.459, 0.25, 0.062], ["C", "8d", 0.028, 0.029, 0.842]]}}, "notes_on_the_results": {"notes": ["It was stopped before it finished."]}, "run_times": {"this_calculation": ["The learned potential PET-OMat, first guess at the structure, which DFT may not use (40 atoms): 16 s on 4 vCPUs (AMD EPYC).", "VASP, SCAN single point, 12 runs (40 atoms): from 24 min (72 k-points, light settings) to 3.7 h (72 k-points, spin-polarised, light settings) on 16 vCPUs, summing to 20 h.", "The learned potential PET-OMat, finite-difference Hessian to precondition DFT's relaxation, 2 runs (40 atoms): 13 to 15 s each on 4 vCPUs.", "VASP, SCAN relaxation (40 atoms, 60 k-points, spin-polarised, 11 steps): 9.4 h on 32 vCPUs (AMD EPYC).", "VASP, SCAN single point, unfinished, 3 runs (spin-polarised, light settings): from 6.0 h (80 atoms, 36 k-points) to 6.0 h (40 atoms, 60 k-points) on 16 vCPUs, summing to 18 h.", "VASP, SCAN relaxation, unfinished (40 atoms, 120 k-points, spin-polarised): 10 h on 32 vCPUs (AMD EPYC).", "Together these used 1223 vCPU-hours."]}}